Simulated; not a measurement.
{"formula": "U2O5", "space_group": "C2/c", "property": "effective masses", "method": {"name": "r²SCAN+U without spin–orbit coupling or phonons, as the bare bands' conductivity masses, averaged over each edge's carriers at 300 K", "program": "The DFT code and BoltzTraP2 26.3.1"}, "notes": ["A carrier's mass is the harmonic mean over directions.", "The distance to the next band is the least at one k-point, among the states within 0.1 eV of the edge.", "A density-of-states mass is that of one band with both spins which would hold as many carriers.", "The moments are held in their order, which a real crystal may have lost at 300 K. Another order, even of nearly the same energy, can halve or double a heavy mass.", "Values are capped at 50 mₑ. A heavier mass is only rough, and the interpolation's noise can make it far too light.", "These masses can depend strongly on the U, and with the same U two codes differed by a quarter in one of our tests. Real carriers in such a crystal may hop as small polarons, which are left out.", "In reality an actinide's 5f bands are much changed by spin–orbit coupling and by correlation, which are left out, so the figures for any edge that is made of them are only a rough guide.", "Coordinates of k are in the reciprocal axes of the conventional cell.", "The remaining notes are on the crystal's structure and ground state.", "The ground state's moments on uranium are the spins alone, without the orbital moments that spin–orbit coupling brings. The real moments on uranium, and their order, may be quite different, or they may vanish.", "In our tests on UO₂, CeO₂ and CeF₃, the gap in r²SCAN+U was about 1 to 3 eV too narrow (against the measured gaps in Chen and Kaltsoyannis, J. Phys. Chem. C 126, 11426, 2022; Lukens et al., Chemical Science, 2023; and Itoh et al., Journal of Luminescence, 2009).", "With spin–orbit coupling a gap in r²SCAN+U is usually too narrow, so it needn't be nearer the real one than the gap without.", "r²SCAN+U can choose the wrong magnetic order, or give one to a crystal that really has none."], "caution": "Some of these results are doubtful; see the notes after them.", "structure": {"cell": {"a": 9.236, "b": 6.749, "c": 8.009, "beta": 115.41}, "sites": [["U", "4a", 0, 0, 0], ["U", "4e", 0, 0.4673, 0.25], ["O", "4e", 0, 0.1082, 0.25], ["O", "8f", 0.0083, 0.3027, 0.9615], ["O", "8f", 0.2333, 0.4714, 0.3623]], "relaxed_in": "r²SCAN+U (U = 1 eV on uranium)", "starting_structure": "a calculated one from the Open Quantum Materials Database"}, "values": {"electron_mass_mₑ": 2.9, "electron_masses_by_direction_mₑ": {"along c": 1.6, "along b": 2.3, "normal to the bc plane": "over 50"}, "electron_density_of_states_mass_mₑ": 4.0, "effective_density_of_conduction_states_at_300_K_per_cm3": 2e+20, "conduction_bottom_at": "zone-boundary point k = (0.5, 0.5, 0)", "distance_to_the_next_conduction_band_of_its_spin_eV": 0.07, "distance_to_the_conduction_bottom_of_the_other_spin_eV": 0.17, "hole_mass_mₑ": "over 50", "hole_masses_by_direction_mₑ": {"along c": 21, "along b": "over 50", "normal to the bc plane": "over 50"}, "hole_density_of_states_mass_mₑ": 20, "effective_density_of_valence_states_at_300_K_per_cm3": 2.3e+21, "valence_top_at": "Γ", "distance_to_the_next_valence_band_of_its_spin_eV": 0.0, "distance_to_the_valence_top_of_the_other_spin_eV": 0.15}, "ground_state": {"method": "r²SCAN+U", "program": "dft", "energy_above_hull_meV_per_atom": 0, "magnetic_order": "ferrimagnetic"}, "notes_on_the_results": {"notes": ["Electrons, whose edge lies at the zone-boundary point k = (0.5, 0.5, 0): 1.64 mₑ along c, 2.32 along b and 150 normal to the bc plane, with a harmonic mean of 2.87. Their density-of-states mass, that of one band with both spins which would hold as many carriers as all their valleys do, is 4.02 mₑ. At the edge's own wavevector, the next band of its spin lies 0.09 eV higher. Among the states within 0.1 eV of the edge, that vertical distance falls to about 0.07 eV. The other spin's edge lies about 0.17 eV higher.", "Holes, whose edge lies at Γ: 21.3 mₑ along c, 190 along b and 1500 normal to the bc plane, with a harmonic mean of 57. Their density-of-states mass, that of one band with both spins which would hold as many carriers as all their valleys do, is 20.3 mₑ. At the edge's own wavevector, the next band of its spin lies 0.08 eV lower. Among the states within 0.1 eV of the edge, that vertical distance falls to zero. The other spin's edge lies about 0.15 eV lower.", "HSE06 puts the valence top at zone-boundary point k = (1, 0, 0), so the holes' masses may differ from these.", "The gap of these bands, 1.76 eV, is well under HSE06's, 3.14, so their edges may be other states than the real ones, or have other shapes.", "A check of the slopes at some points suggests that the interpolation makes the holes about 8% too heavy."], "on_the_method": {"known_error": "We have no test on magnets or on bands as narrow as its holes', whose masses depend strongly on the functional and the U, and whose real carriers often hop as small polarons."}}, "run_times": {"this_property": ["r²SCAN+U single point with band energies, 6 runs (14 atoms, 192 k-points, spin-polarised): from 37 s (bands at 72 k-points) to 91 s (bands at 320 k-points) on 16 vCPUs, summing to 6.2 min.", "BoltzTraP2, band interpolation and Boltzmann transport (14 atoms, 11 bands, 502 irreducible k-points): 12 s on 4 vCPUs (AMD EPYC).", "Together these used 99 vCPU-minutes."]}}